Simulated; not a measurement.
{"formula": "C4H14CdCl4N2", "space_group": "P2_1/c", "property": "surface energy and band edges", "of": {"face": "(0 1 1)", "terminations": ["Cl, with Cd2Cl2 at 0.16 Å beneath it as cut", "HCl, with H at 0.51 Å beneath it as cut"]}, "method": {"name": "r²SCAN+rVV10 on a slab, with HSE06 for the band edges that are marked so", "program": "dft", "known_error": "In our tests on ten faces, ionisation energies were on average 0.4 eV off in HSE06 and 0.8 in r²SCAN, and up to 1.1 and 1.7 too low (MgO), and seven faces' affinities 0.3 and 0.4 eV off on average, and up to 0.9 and 1.2; the surface energy is untested."}, "notes": ["The band edges are the crystal's own, and leave out the face's states in the gap, which either side may hold.", "Layers, chains or molecules can stay where the learned potential left them, with forces under the limit, so the outer atoms' moves are unsure.", "The cut breaks 3.0 Cd–Cl (2.52 to 2.72 Å) bonds per nm², besides 2.0 H–Cl (2.15 to 2.32 Å) contacts and 1.0 H···Cl (2.53 Å) hydrogen bonds, for the two new faces together.", "The slab's two sides differ, so its energy and stress are their means, and any pair of numbers is in the order of the terminations.", "The slab is bare and stoichiometric. A learned potential (PET-OMat) chose its cut and starting positions, from which r²SCAN+rVV10 relaxed it, with its middle held. A reconstruction may have been missed.", "The remaining notes are on the crystal's structure and ground state.", "The gap in r²SCAN+rVV10 is typically 20 to 30% too narrow, by our tests."], "values": {"mean_surface_energy_J_per_m2": 0.32, "ionisation_energy_eV": [7.58, 6.63], "electron_affinity_eV": [3.46, 2.51], "ionisation_energy_hse06_eV": [8.09, 7.13], "electron_affinity_hse06_eV": [3.2, 2.24], "filled_surface_states_above_valence_top_eV": 0.52, "mean_tensile_surface_stress_averaged_over_directions_N_per_m": 0.0, "outer_atoms_move_out_from_slab_middle_A": [{"Cl": 0.11}, {"H": -0.1, "Cl": -0.29}]}, "structure": {"cell": {"a": 9.315, "b": 7.538, "c": 7.639, "beta": 102.44}, "sites": [["N", "4e", 0.2275, 0.0337, 0.567], ["H", "4e", 0.1587, 0.4626, 0.1552], ["H", "4e", 0.1696, -0.0228, 0.4502], ["H", "4e", 0.2512, 0.165, 0.5439], ["H", "4e", 0.3197, 0.7051, 0.168], ["H", "4e", 0.4135, 0.5145, 0.2701], ["H", "4e", 0.4041, 0.6405, 0.8864], ["H", "4e", 0.4532, 0.1864, 0.4281], ["Cd", "2a", 0, 0, 0], ["C", "4e", 0.3608, 0.5746, 0.1426], ["C", "4e", 0.4637, 0.5877, 0.0149], ["Cl", "4e", 0.0361, 0.7384, 0.7678], ["Cl", "4e", 0.2735, 0.0519, 0.0604]], "relaxed_in": "r²SCAN+rVV10", "starting_structure": "a measured one from the Crystallography Open Database", "slab": {"atoms": 150, "thickness_A": 15.9, "surface_cell": {"a": 9.32, "b": 10.73, "gamma": 81.2}}}, "ground_state": {"method": "r²SCAN+rVV10", "program": "dft", "energy_above_hull_meV_per_atom": 48, "magnetic_order": "none"}, "run_times": {"this_property": ["The learned potential PET-OMat, first guess at the structure, which DFT may not use (50 atoms): 22 s on 4 vCPUs (AMD EPYC).", "The learned potential PET-OMat, screening and relaxations of candidate slabs, 4 runs: from 6.2 min (at most 128 atoms, 1 face) to 30 min (at most 200 atoms, 5 faces) on 16 vCPUs (AMD EPYC), summing to 58 min.", "r²SCAN+rVV10 relaxation in a fixed cell, 8 runs (cell with vacuum): from 38 s (100 atoms, 4 k-points, 6 steps) to 70 s (150 atoms, 6 k-points, 8 steps) on 16 vCPUs (AMD EPYC), summing to 7.2 min.", "r²SCAN+rVV10 single point, 19 runs: from 10 s (50 atoms, 36 k-points) to 4.5 min (150 atoms, 36 k-points, cell with vacuum) on 16 vCPUs (AMD EPYC), summing to 14 min.", "r²SCAN+rVV10 single point with band energies, 6 runs: from 7 s (50 atoms, 12 k-points, bands at 1 k-point) to 93 s (150 atoms, 9 k-points, bands at 17 k-points, cell with vacuum) on 16 vCPUs (AMD EPYC), summing to 6.2 min.", "HSE06 single point with band energies (50 atoms, 12 k-points, bands at 3 k-points): 25 s on 16 vCPUs (AMD EPYC).", "HSE06 single point, 4 runs (100 atoms, 4 k-points, cell with vacuum): 65 to 90 s each on 16 vCPUs (AMD EPYC), summing to 5.0 min.", "Together these used 24 vCPU-hours.", "These runs were for 5 cuts of its faces together."]}}